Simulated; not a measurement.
{"formula": "BaV2O6", "space_group": "C222", "property": "band gap under pressure", "method": {"name": "r²SCAN, from cells of slightly less and more volume with the shape and atoms relaxed, at 0 K", "program": "dft", "known_error": "In our tests of r²SCAN on nine mostly stiff crystals without moments, the gap's dE/d ln V was on average 1.0 eV from the measured one and its dE/dP 7 meV per GPa, though a soft crystal's error per GPa can be many times that."}, "notes": ["The remaining notes are on the crystal's structure and ground state.", "In our tests on thirteen oxides of pentavalent V, the gap in r²SCAN was from 13% narrower than the measured one to 30% wider, and more often wider."], "caution": "Some of these results are doubtful; see the notes after them.", "values": {"gap_slope_with_pressure_meV_per_GPa": -16.6, "gap_slope_with_log_volume_eV": 0.93, "least_direct_gap_slope_with_log_volume_eV": 0.67, "hydrostatic_bulk_modulus_GPa": 56.0}, "measured": ["Measured: bulk modulus 50 GPa (powder X-ray diffraction in a diamond anvil cell below 4 GPa)."], "structure": {"cell": {"a": 8.479, "b": 12.665, "c": 7.929}, "sites": [["Ba", "2a", 0, 0, 0], ["Ba", "4h", 0, 0.1638, 0.5], ["V", "4k", 0.25, 0.25, 0.9345], ["V", "8l", 0.176, 0.4265, 0.2599], ["O", "4j", 0, 0.5, 0.2469], ["O", "8l", 0.094, 0.2257, 0.8178], ["O", "8l", 0.1671, 0.0009, 0.7005], ["O", "8l", 0.1686, 0.3401, 0.4122], ["O", "8l", 0.2242, 0.3668, 0.0613]], "relaxed_in": "r²SCAN", "starting_structure": "a calculated one from the Materials Project"}, "ground_state": {"method": "r²SCAN", "program": "dft", "energy_above_hull_meV_per_atom": 0, "band_gap_eV": 3.15, "magnetic_order": "none"}, "notes_on_the_results": {"notes": ["With 2% less and more volume (steps of 0.02 in ln V), and the shape and atoms relaxed, the pressure changes by +1.18 and −1.06 GPa, which is a bulk modulus of 56.0 GPa. Each 1% of volume changes a by 0.17%, b by 0.44% and c by 0.39%.", "The r²SCAN gap changes by −20 meV when squeezed and by +17 meV when stretched, so dE/d ln V is 0.93 eV and dE/dP is −16.6 meV per GPa.", "The least direct gap changes by −15 meV when squeezed and by +12 meV when stretched, so its dE/d ln V is 0.67 eV and its dE/dP is −12.0 meV per GPa.", "Its elastic constants didn't settle whether the structure is mechanically stable, and these results are for it with its symmetry kept.", "A slope of under 1 eV in the volume is within the method's error, so even its sign is unsure.", "The remaining notes are on the crystal's structure and ground state.", "Only estimates put some other structures of this formula higher, so one may still be lower. They rest partly on a stored DFT result in the DFT code's r²SCAN+rVV10, shifted by a fit to the scale of the DFT code's r²SCAN, and partly on a structure that a learned potential relaxed, and DFT didn't."]}, "run_times": {"this_property": ["r²SCAN relaxation in a fixed cell, 6 runs (27 atoms, 90 k-points): from 51 s (5 steps) to 3.7 min (7 steps) on 16 vCPUs, summing to 9.9 min.", "r²SCAN single point with band energies, 3 runs (27 atoms, 3×3×3 k-mesh, bands at 27 k-points): 11 to 13 s each on 16 vCPUs (AMD EPYC), summing to 36 s.", "Together these used 2.8 vCPU-hours."]}}